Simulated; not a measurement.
{"formula": "Li3NbO4", "space_group": "I-43m", "property": "Seebeck coefficient against doping and temperature", "of": {"carriers": "electrons"}, "method": {"name": "Boltzmann equation at a constant relaxation time, on HSE06's bands with spin–orbit coupling, as our own script fitted them to its levels and r²SCAN's", "program": "The DFT code and BoltzTraP2 26.3.1", "known_error": "In our only tests with gaps over 1 eV in r²SCAN, on three oxides and TiCoSb, whose gaps reach 2.2 eV, it fell short of all 14 measured coefficients, typically by a third."}, "notes": ["BoltzTraP2 interpolated the bands from 21 k-points that symmetry leaves distinct, and misses further points near the edges by about 4 meV.", "Each mass is that of one parabolic band with as many electrons and the same conductivity or Seebeck coefficient.", "While one sign of carrier conducts, the coefficient depends on how the relaxation time changes with energy, and not on its length. The second set of values has scattering in proportion to the density of states, which in doped crystals missed measurements by more, nearly always falling short, and sometimes had the wrong sign.", "The highest power factor is sought among the dopings of 10¹⁷ to 10²¹ per cm³ that give the coefficient the carriers' own sign, and leave the Fermi level within 0.5 eV of the gap.", "Doping only moves the Fermi level in the static crystal's bands, which is crude at 10²¹ per cm³. Phonon drag and polarons are left out, and whether the crystal can be so doped or so heated isn't calculated.", "The remaining notes are on the crystal's structure and ground state.", "In a wide-gap oxide of Ti, V, Nb, Ta, Mo or W, the gap in r²SCAN is typically 0 to 15% below the measured edge of absorption, by our tests."], "values": {"net_doping_per_cm3": [1e+18, 1e+19, 1e+20, 1e+21], "seebeck_coefficient_microvolt_per_K": {"300 K": [-622, -425, -232, -80], "600 K": [-709, -511, -314, -130], "900 K": [-750, -552, -354, -160]}, "seebeck_coefficient_with_scattering_by_density_of_states_microvolt_per_K": {"300 K": [-565, -368, -180, -36], "600 K": [-651, -452, -257, -76], "900 K": [-698, -500, -302, -110]}, "conductivity_over_relaxation_time_1e18_per_ohm_m_s": {"300 K": [0.016, 0.16, 1.6, 14], "600 K": [0.014, 0.14, 1.3, 11], "900 K": [0.01, 0.1, 1.0, 8.7]}, "fermi_level_above_the_conduction_band_bottom_eV": {"300 K": [-0.12, -0.06, 0.0, 0.12], "600 K": [-0.31, -0.19, -0.06, 0.09], "900 K": [-0.52, -0.34, -0.16, 0.04]}, "conductivity_mass_in_electron_masses": {"300 K": [1.7, 1.7, 1.8, 2.0], "600 K": [2.1, 2.1, 2.1, 2.5], "900 K": [2.8, 2.8, 2.8, 3.2]}, "seebeck_mass_in_electron_masses": {"300 K": [2.7, 2.7, 2.7, 2.8], "600 K": [2.7, 2.7, 2.7, 2.5], "900 K": [2.4, 2.4, 2.4, 2.2]}, "highest_power_factor_over_relaxation_time_1e10_W_per_m_K2_s": {"300 K": 10, "600 K": 21, "900 K": 23}, "doping_at_that_power_factor_per_cm3": {"300 K": 4e+20, "600 K": 6e+20, "900 K": 7e+20}, "seebeck_coefficient_at_that_power_factor_microvolt_per_K": {"300 K": -139, "600 K": -171, "900 K": -188}, "gap_of_these_bands_eV": 5.51}, "structure": {"cell": {"a": 8.397}, "sites": [["Li", "24g", 0.121, 0.121, 0.3938], ["Nb", "8c", 0.3594, 0.3594, 0.3594], ["O", "8c", 0.1134, 0.1134, 0.1134], ["O", "24g", 0.1229, 0.1229, 0.6373]], "relaxed_in": "r²SCAN", "starting_structure": "a measured one from the Crystallography Open Database"}, "ground_state": {"method": "r²SCAN", "program": "dft", "energy_above_hull_meV_per_atom": 0, "magnetic_order": "none"}, "notes_on_the_results": {"notes": ["The bands are r²SCAN's, corrected by a fit to HSE06's own levels at 24 k-points. Near the edges the fit misses a point that is left out of it by about 5 meV, on average.", "The bands have a gap of 5.51 eV, against a gap of 4.47 eV in r²SCAN with spin–orbit coupling.", "Within 0.3 eV of their bottom, the conduction bands have minima at Γ (one valley, shared by 2 bands). Near the valence band's top the fit misses one of HSE06's own levels by 49 meV."]}, "run_times": {"this_property": ["r²SCAN+SOC single point with band energies, 3 runs (32 atoms, 32 k-points): from 63 s (bands at 10 k-points) to 2.1 min (bands at 4 k-points) on 16 vCPUs, summing to 4.6 min.", "Gaussian-process model of a hybrid's correction to the bands, 3 runs: 1 to 2 s each on 4 vCPUs, summing to 4 s.", "HSE06+SOC single point with band energies, 4 runs (32 atoms, 3×3×3 k-mesh, light settings): from 2.0 min (bands at 2 k-points) to 7.6 min (bands at 6 k-points) on 32 vCPUs, summing to 18 min.", "BoltzTraP2, band interpolation and Boltzmann transport (32 atoms, 66 bands, 21 irreducible k-points): 9 s on 4 vCPUs (AMD EPYC).", "BoltzTraP2, band interpolation and search for valleys (32 atoms, 66 bands, 21 irreducible k-points): 2 s on 4 vCPUs (AMD EPYC).", "Together these used 11 vCPU-hours."]}}